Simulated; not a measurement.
{"material": "amorphous Si₀.₆Ca₀.₄O₁.₆ on monolayer MoS₂", "family": "amorphous insulators on monolayer channels", "design": {"channel": "MoS2", "host": "Si", "guest": "Ca", "share": 0.4, "nitrogen": 0}, "what": "one periodic stack of amorphous Si₀.₆Ca₀.₄O₁.₆ and monolayer MoS₂, with two interfaces", "formula": "Ca20Mo12H8O84S24Si30", "method": "A stack is periodic, with one perfect trigonal prismatic sheet of 12 formula units between the two faces of a film of the insulator. The film was melted and quenched alone by the learned potential PET-MAD, with every mass set to 25 u, and four hydrogens on each face, which extra anions balance (two H₂O in an oxide). Restraints kept it within 21 Å, the anions apart, and each hydrogen on an anion near its face. That potential, with D3's dispersion, laid the sheet on the film and set the stack's height. Then r²SCAN+rVV10 relaxed its atoms for up to about eight steps at Γ, and r²SCAN at one other k-point lined up the sheet and the film's middle by the potentials at their atoms. The insulator's edges are medians over 6 cells of the glass alone, which PET-MAD quenched and r²SCAN relaxed. They are from PBE0 with 1/ε∞ of exact exchange, in one snapshot of PET-MAD's zero-point and 300 K vibrations. The sheet is cut from the 2H crystal, as r²SCAN+rVV10 relaxes that. Its edges are the free sheet's in HSE06, each moved as spin–orbit coupling moves r²SCAN's. The code is our DFT code, but for the crystal, the spin–orbit shifts and the glass's ε∞, which are VASP's.", "check_against_measurements": {"summary": "This method failed its check, against 20 barriers for holes by photoemission on MoS₂ and WS₂ of one or more layers. A change of insulator was 1.31 eV off (root mean square), where 0.5 was allowed and predicting no change gives 1.28. The values were 1.0 eV off, and the worst, one each of TiO₂ and ZnO, 2.5 eV. Three changes of channel on silica were 0.95 eV off, against 0.57. Six conduction edges by internal photoemission were from 0.4 eV too low to 1.4 eV too high. These figures are from before hydrogen was tethered to the anions in the melt. The channel's gap, which the barrier for electrons subtracts, is unchecked, as are the density, the permittivity and the bonds.", "properties": {}}, "caveats": ["The barriers rest on the dipoles of the film's faces, which the potential and the assumed amount of hydrogen set, and the standard errors leave that out. The potential feels no long-range field, and nothing keeps a film unpolarised. So a stack's barriers are for the film's middle, between faces whose own can differ by 2 eV. An insulator that is grown on a sheet may meet it quite differently, and its screening of the sheet's gap isn't included.", "A stack has a gap if r²SCAN gives it over 0.3 eV at its one k-point. The others are averaged in, and the mean is unsound if they are the majority.", "By our own rule, a cell is partly crystallised if its cations' strongest Bragg peak is over half a perfect crystal's. Glassy ones have 0.15 to 0.4 of it, and some lie between.", "The hybrid's gaps of these glasses can miss those of real films by about 2 eV either way. Silica's is 9.9 eV against a measured 8.9 (Afanas'ev and Stesmans, 2000).", "The quick quench leaves defects in some films, such as molecules of water, or silicon with under four anions."], "against_photoemission": "This very pair wasn't compared. In the check's SiO₂ on monolayer MoS₂, the insulator's conduction edge over the channel's valence edge is 1.41 eV above one group's measured value. In the check's SiO₂ on multilayer MoS₂, the insulator's conduction edge over the channel's valence edge is 0.97 eV above one group's measured value. This design may miss by another amount.", "this_stack": {"electron_barrier_ev": 3.93, "hole_barrier_ev": 1.867, "r2scan_gap_at_one_k_point_ev": 1.514}, "mean_of_all_stacks": {"electron_barrier_ev": 3.211, "hole_barrier_ev": 2.586, "percent_with_a_gap": 100.0}, "partly_crystallised": false, "strongest_bragg_peak_of_the_cations": 0.161, "closest_pair_across_without_hydrogen": {"atoms": "S–O", "angstrom": 2.84}, "hydrogens_on_no_anion": 0, "oxygens_with_two_or_more_hydrogens": 1, "silicons_with_under_four_anions": 0, "quench_ps": 15.0, "structure_from_learned_potential": {"lattice_angstrom": [[11.0, 0.0, 0.0], [-5.5, 9.526, 0.0], [0.0, 0.0, 26.862]], "sites_fractional": [["Mo", 0.1782, 0.673, 0.0542], ["S", 0.845, 0.34, 0.9961], ["S", 0.8445, 0.34, 0.1123], ["Mo", 0.3467, 0.0065, 0.054], ["S", 0.0112, 0.6728, 0.9963], ["S", 0.0113, 0.6722, 0.1122], ["Mo", 0.1786, 0.1733, 0.0546], ["S", 0.8451, 0.8397, 0.9967], ["S", 0.8447, 0.8391, 0.1125], ["Mo", 0.3461, 0.5077, 0.0542], ["S", 0.0113, 0.1731, 0.9969], ["S", 0.0114, 0.1743, 0.1123], ["Mo", 0.5119, 0.8389, 0.0542], ["S", 0.1784, 0.5068, 0.9965], ["S", 0.1787, 0.5074, 0.1121], ["Mo", 0.5127, 0.3417, 0.0533], ["S", 0.1794, 0.006, 0.9975], ["S", 0.1796, 0.0057, 0.1119], ["Mo", 0.6778, 0.6733, 0.0543], ["S", 0.3445, 0.3398, 0.9962], ["S", 0.3468, 0.3412, 0.1117], ["Mo", 0.8454, 0.0059, 0.0547], ["S", 0.5125, 0.6733, 0.9961], ["S", 0.5118, 0.6735, 0.1125], ["Mo", 0.6802, 0.1741, 0.0535], ["S", 0.3452, 0.8392, 0.9965], ["S", 0.3456, 0.8399, 0.112], ["Mo", 0.8444, 0.5056, 0.0542], ["S", 0.5125, 0.1746, 0.9959], ["S", 0.5145, 0.1762, 0.1098], ["Mo", 0.0109, 0.8386, 0.0545], ["S", 0.6788, 0.5077, 0.9961], ["S", 0.6777, 0.507, 0.1119], ["Mo", 0.0111, 0.3404, 0.0544], ["S", 0.68, 0.0057, 0.9964], ["S", 0.6782, 0.0071, 0.112], ["O", 0.1443, 0.7825, 0.3495], ["Ca", 0.6232, 0.621, 0.4234], ["O", 0.7923, 0.9777, 0.4342], ["O", 0.7212, 0.3204, 0.7197], ["O", 0.2369, 0.2948, 0.7086], ["Si", 0.418, 0.7157, 0.7196], ["O", 0.0737, 0.3098, 0.4306], ["O", 0.8879, 0.6202, 0.6718], ["Si", 0.0945, 0.9786, 0.848], ["O", 0.4762, 0.9878, 0.4866], ["Si", 0.9191, 0.3108, 0.8459], ["O", 0.2872, 0.9026, 0.2475], ["O", 0.4514, 0.4338, 0.8537], ["Si", 0.9149, 0.5157, 0.6376], ["O", 0.0126, 0.3785, 0.5784], ["Ca", 0.1682, 0.616, 0.5302], ["Si", 0.3925, 0.572, 0.2679], ["Si", 0.6448, 0.0455, 0.8587], ["O", 0.8337, 0.3662, 0.8111], ["O", 0.1406, 0.0577, 0.6584], ["O", 0.3658, 0.0401, 0.3765], ["O", 0.5156, 0.0263, 0.8957], ["O", 0.3429, 0.517, 0.4234], ["O", 0.1129, 0.9253, 0.4231], ["Si", 0.2319, 0.3814, 0.4576], ["O", 0.633, 0.7306, 0.5849], ["O", 0.0394, 0.0213, 0.898], ["O", 0.1349, 0.8569, 0.8553], ["O", 0.3933, 0.556, 0.7187], ["O", 0.9526, 0.9152, 0.8133], ["Si", 0.5456, 0.8082, 0.3364], ["Si", 0.6691, 0.2553, 0.6606], ["Ca", 0.3204, 0.2188, 0.3834], ["O", 0.9987, 0.0781, 0.7345], ["O", 0.7031, 0.1295, 0.6556], ["Si", 0.2577, 0.8555, 0.704], ["O", 0.4505, 0.2824, 0.3007], ["O", 0.7079, 0.3764, 0.2169], ["Si", 0.0575, 0.3727, 0.6334], ["O", 0.0029, 0.4797, 0.3842], ["Ca", 0.082, 0.2889, 0.2518], ["O", 0.4049, 0.7522, 0.3721], ["O", 0.9554, 0.3891, 0.2466], ["Si", 0.5165, 0.4357, 0.3266], ["O", 0.0173, 0.2148, 0.6516], ["O", 0.9472, 0.0284, 0.5166], ["O", 0.3776, 0.973, 0.7376], ["Si", 0.6195, 0.5256, 0.8341], ["Ca", 0.3627, 0.0059, 0.8185], ["Ca", 0.897, 0.919, 0.3604], ["Si", 0.8162, 0.6342, 0.3167], ["O", 0.8645, 0.5195, 0.2978], ["O", 0.8911, 0.0989, 0.2968], ["Ca", 0.1536, 0.0245, 0.4992], ["Ca", 0.4961, 0.3094, 0.5842], ["O", 0.4861, 0.7444, 0.2814], ["Si", 0.6145, 0.8043, 0.8057], ["O", 0.9931, 0.4477, 0.6689], ["O", 0.2556, 0.9021, 0.6464], ["O", 0.0471, 0.7332, 0.5084], ["O", 0.8632, 0.798, 0.7264], ["O", 0.4023, 0.4883, 0.3186], ["Si", 0.3548, 0.6742, 0.4259], ["O", 0.6554, 0.7731, 0.3601], ["Ca", 0.1009, 0.9406, 0.2582], ["Ca", 0.4686, 0.0861, 0.3015], ["O", 0.7385, 0.5651, 0.8735], ["O", 0.2279, 0.1122, 0.8227], ["Si", 0.7596, 0.4143, 0.7693], ["Ca", 0.5006, 0.3627, 0.2191], ["Ca", 0.611, 0.0317, 0.7298], ["O", 0.4614, 0.1275, 0.214], ["Si", 0.8106, 0.3812, 0.2588], ["Si", 0.8929, 0.9299, 0.7608], ["O", 0.8996, 0.7833, 0.2896], ["O", 0.7414, 0.9203, 0.7692], ["O", 0.7194, 0.2246, 0.2912], ["Si", 0.3354, 0.4384, 0.6746], ["O", 0.5114, 0.2087, 0.6512], ["O", 0.1465, 0.0293, 0.3354], ["Si", 0.1989, 0.993, 0.6158], ["O", 0.6323, 0.889, 0.8571], ["O", 0.8448, 0.2969, 0.4606], ["Ca", 0.0212, 0.6769, 0.4228], ["Si", 0.9824, 0.7247, 0.5618], ["O", 0.0547, 0.8787, 0.5866], ["O", 0.5599, 0.5111, 0.5276], ["Si", 0.1952, 0.9363, 0.3709], ["Ca", 0.9684, 0.2433, 0.515], ["O", 0.8017, 0.1677, 0.8748], ["O", 0.5972, 0.083, 0.8081], ["Ca", 0.0986, 0.5846, 0.3107], ["O", 0.408, 0.7742, 0.5545], ["O", 0.9832, 0.4455, 0.887], ["Ca", 0.6196, 0.9158, 0.611], ["O", 0.2206, 0.6676, 0.4496], ["O", 0.2175, 0.4362, 0.5119], ["Si", 0.5003, 0.8675, 0.5075], ["O", 0.5319, 0.4152, 0.3848], ["O", 0.6241, 0.4227, 0.7898], ["O", 0.4918, 0.7565, 0.4635], ["Si", 0.6872, 0.6619, 0.545], ["O", 0.2294, 0.4687, 0.6395], ["O", 0.6753, 0.951, 0.5223], ["Si", 0.777, 0.1297, 0.3196], ["O", 0.4687, 0.7691, 0.7779], ["Ca", 0.2362, 0.3085, 0.7998], ["O", 0.2908, 0.1026, 0.5737], ["O", 0.0202, 0.6204, 0.5946], ["O", 0.264, 0.2548, 0.4603], ["Ca", 0.4043, 0.5575, 0.5697], ["O", 0.1686, 0.1528, 0.2208], ["O", 0.4419, 0.5253, 0.2197], ["O", 0.2716, 0.713, 0.7075], ["O", 0.6247, 0.6647, 0.8096], ["O", 0.5379, 0.8264, 0.6846], ["O", 0.6537, 0.5488, 0.2967], ["O", 0.8842, 0.584, 0.7665], ["O", 0.6187, 0.9868, 0.3332], ["O", 0.4378, 0.435, 0.6348], ["O", 0.0433, 0.3013, 0.8211], ["O", 0.2291, 0.5249, 0.2671], ["O", 0.8294, 0.6605, 0.3769], ["O", 0.1036, 0.8063, 0.729], ["Si", 0.9378, 0.7042, 0.7228], ["Ca", 0.9559, 0.6337, 0.8574], ["O", 0.7622, 0.3882, 0.6212], ["O", 0.752, 0.7632, 0.4941], ["Si", 0.798, 0.9323, 0.49], ["O", 0.833, 0.206, 0.3737], ["O", 0.8151, 0.6441, 0.5662], ["Si", 0.0954, 0.1553, 0.6864], ["Ca", 0.6465, 0.0888, 0.4309], ["Si", 0.9428, 0.3341, 0.4114], ["H", 0.3003, 0.8234, 0.2424], ["H", 0.1746, 0.1514, 0.1852], ["H", 0.3889, 0.0214, 0.2172], ["H", 0.5509, 0.1476, 0.2005], ["H", 0.1028, 0.0507, 0.926], ["H", 0.0411, 0.4427, 0.9134], ["H", 0.4938, 0.9713, 0.9257], ["H", 0.442, 0.3971, 0.8869]]}, "structure_after_r2scan": {"lattice_angstrom": [[11.0, 0.0, 0.0], [-5.5, 9.526, 0.0], [0.0, 0.0, 26.862]], "sites_fractional": [["Mo", 0.2008, 0.6904, 0.0554], ["S", 0.8683, 0.3583, 0.997], ["S", 0.8676, 0.3566, 0.1137], ["Mo", 0.3695, 0.0248, 0.0547], ["S", 0.0334, 0.6897, 0.9971], ["S", 0.0341, 0.6901, 0.1137], ["Mo", 0.201, 0.1907, 0.0553], ["S", 0.8669, 0.8562, 0.9973], ["S", 0.8681, 0.8576, 0.1138], ["Mo", 0.3683, 0.5249, 0.0555], ["S", 0.0343, 0.1912, 0.9972], ["S", 0.0339, 0.1914, 0.1132], ["Mo", 0.5351, 0.8569, 0.0552], ["S", 0.2013, 0.5245, 0.9971], ["S", 0.2014, 0.5244, 0.1138], ["Mo", 0.5352, 0.3584, 0.0546], ["S", 0.2017, 0.0238, 0.9976], ["S", 0.2025, 0.0234, 0.113], ["Mo", 0.7007, 0.6909, 0.0556], ["S", 0.3674, 0.3579, 0.9969], ["S", 0.3681, 0.3574, 0.1132], ["Mo", 0.8682, 0.0237, 0.0552], ["S", 0.5348, 0.6904, 0.997], ["S", 0.5341, 0.691, 0.1139], ["Mo", 0.703, 0.1913, 0.0543], ["S", 0.3678, 0.8562, 0.9974], ["S", 0.3687, 0.8581, 0.1134], ["Mo", 0.8672, 0.5233, 0.0556], ["S", 0.536, 0.1926, 0.9962], ["S", 0.5379, 0.1924, 0.111], ["Mo", 0.0338, 0.8566, 0.0553], ["S", 0.7019, 0.5252, 0.9972], ["S", 0.7006, 0.5242, 0.1137], ["Mo", 0.0345, 0.358, 0.0552], ["S", 0.7022, 0.0229, 0.9968], ["S", 0.7016, 0.0245, 0.1132], ["O", 0.1332, 0.7771, 0.3479], ["Ca", 0.6181, 0.6214, 0.4228], ["O", 0.7894, 0.9675, 0.4339], ["O", 0.715, 0.3159, 0.7192], ["O", 0.2339, 0.2922, 0.7099], ["Si", 0.4143, 0.7122, 0.7194], ["O", 0.0655, 0.3023, 0.43], ["O", 0.8834, 0.6154, 0.6708], ["Si", 0.0897, 0.9724, 0.8482], ["O", 0.4709, 0.9807, 0.4856], ["Si", 0.9131, 0.3082, 0.8452], ["O", 0.2851, 0.9065, 0.2458], ["O", 0.4449, 0.4292, 0.853], ["Si", 0.9106, 0.51, 0.6369], ["O", 0.0067, 0.3713, 0.5791], ["Ca", 0.1624, 0.6133, 0.5295], ["Si", 0.388, 0.5761, 0.2646], ["Si", 0.64, 0.043, 0.8585], ["O", 0.8285, 0.3648, 0.8105], ["O", 0.1407, 0.0552, 0.6605], ["O", 0.3562, 0.0343, 0.375], ["O", 0.5108, 0.0239, 0.8955], ["O", 0.3317, 0.5109, 0.4221], ["O", 0.1039, 0.9197, 0.4216], ["Si", 0.2236, 0.3755, 0.4571], ["O", 0.627, 0.7227, 0.5851], ["O", 0.0357, 0.0135, 0.8989], ["O", 0.1324, 0.8523, 0.8549], ["O", 0.3931, 0.5539, 0.7183], ["O", 0.9473, 0.906, 0.8134], ["Si", 0.5373, 0.805, 0.3354], ["Si", 0.6646, 0.2504, 0.6598], ["Ca", 0.3121, 0.2134, 0.3835], ["O", 0.9981, 0.0752, 0.7363], ["O", 0.7013, 0.1263, 0.655], ["Si", 0.2518, 0.8486, 0.7043], ["O", 0.4399, 0.2808, 0.3003], ["O", 0.7124, 0.3718, 0.2153], ["Si", 0.0526, 0.3669, 0.6341], ["O", 0.9959, 0.4756, 0.3855], ["Ca", 0.0816, 0.2828, 0.2559], ["O", 0.3957, 0.7459, 0.3708], ["O", 0.9523, 0.3796, 0.2514], ["Si", 0.5043, 0.4343, 0.3258], ["O", 0.0138, 0.2098, 0.6531], ["O", 0.9412, 0.0195, 0.5174], ["O", 0.3718, 0.9662, 0.7379], ["Si", 0.6132, 0.5205, 0.8337], ["Ca", 0.358, 0.0032, 0.8181], ["Ca", 0.89, 0.9146, 0.3594], ["Si", 0.8078, 0.6269, 0.3166], ["O", 0.8569, 0.5125, 0.2983], ["O", 0.8823, 0.0914, 0.2979], ["Ca", 0.1469, 0.0146, 0.4982], ["Ca", 0.4861, 0.299, 0.5834], ["O", 0.4813, 0.747, 0.2796], ["Si", 0.6107, 0.8014, 0.8058], ["O", 0.9882, 0.4429, 0.6693], ["O", 0.2496, 0.8947, 0.6467], ["O", 0.0463, 0.7403, 0.5096], ["O", 0.859, 0.7961, 0.725], ["O", 0.394, 0.4899, 0.3151], ["Si", 0.3466, 0.6689, 0.4249], ["O", 0.6465, 0.768, 0.3586], ["Ca", 0.0911, 0.9317, 0.2578], ["Ca", 0.4593, 0.0844, 0.3006], ["O", 0.7322, 0.5572, 0.8729], ["O", 0.2215, 0.1076, 0.823], ["Si", 0.7524, 0.4103, 0.7686], ["Ca", 0.5174, 0.381, 0.2206], ["Ca", 0.6056, 0.0285, 0.7291], ["O", 0.4544, 0.1372, 0.2123], ["Si", 0.8073, 0.3743, 0.2601], ["Si", 0.8893, 0.9253, 0.7611], ["O", 0.8902, 0.7753, 0.2892], ["O", 0.7385, 0.9173, 0.7697], ["O", 0.7096, 0.2179, 0.2911], ["Si", 0.3319, 0.434, 0.675], ["O", 0.5062, 0.2016, 0.6507], ["O", 0.1377, 0.025, 0.3342], ["Si", 0.1902, 0.9849, 0.617], ["O", 0.6275, 0.8864, 0.8571], ["O", 0.8371, 0.2875, 0.4614], ["Ca", 0.0136, 0.6743, 0.4227], ["Si", 0.9761, 0.721, 0.5628], ["O", 0.0403, 0.869, 0.5916], ["O", 0.5511, 0.5024, 0.5282], ["Si", 0.186, 0.9315, 0.3694], ["Ca", 0.9629, 0.2353, 0.5155], ["O", 0.796, 0.1666, 0.8747], ["O", 0.593, 0.0802, 0.8077], ["Ca", 0.0926, 0.578, 0.3108], ["O", 0.4023, 0.766, 0.5535], ["O", 0.9804, 0.4446, 0.8856], ["Ca", 0.6181, 0.911, 0.6103], ["O", 0.2154, 0.6672, 0.4496], ["O", 0.2106, 0.4324, 0.5113], ["Si", 0.4937, 0.8598, 0.5066], ["O", 0.5181, 0.4172, 0.3842], ["O", 0.6161, 0.4172, 0.7892], ["O", 0.4861, 0.7505, 0.4619], ["Si", 0.6799, 0.6526, 0.5452], ["O", 0.2243, 0.4632, 0.6405], ["O", 0.6691, 0.9427, 0.5213], ["Si", 0.7689, 0.1248, 0.3199], ["O", 0.4649, 0.766, 0.7778], ["Ca", 0.2299, 0.3036, 0.7996], ["O", 0.2797, 0.0908, 0.5736], ["O", 0.0154, 0.6145, 0.5938], ["O", 0.2559, 0.2488, 0.4603], ["Ca", 0.3968, 0.5497, 0.5695], ["O", 0.1436, 0.1372, 0.2198], ["O", 0.444, 0.5329, 0.2169], ["O", 0.2662, 0.7063, 0.708], ["O", 0.6202, 0.6613, 0.81], ["O", 0.5327, 0.8241, 0.6842], ["O", 0.6453, 0.5408, 0.2955], ["O", 0.875, 0.5805, 0.7657], ["O", 0.6107, 0.9832, 0.3343], ["O", 0.4316, 0.4269, 0.6348], ["O", 0.0364, 0.2968, 0.8205], ["O", 0.225, 0.5285, 0.2626], ["O", 0.8189, 0.6527, 0.3766], ["O", 0.0976, 0.8, 0.7293], ["Si", 0.9318, 0.7002, 0.7217], ["Ca", 0.9505, 0.6296, 0.8551], ["O", 0.7576, 0.383, 0.6207], ["O", 0.7445, 0.7541, 0.4944], ["Si", 0.7932, 0.9234, 0.4902], ["O", 0.8258, 0.2026, 0.3737], ["O", 0.8084, 0.6343, 0.5652], ["Si", 0.0934, 0.1519, 0.6878], ["Ca", 0.6446, 0.0743, 0.4306], ["Si", 0.9349, 0.3286, 0.4121], ["H", 0.2977, 0.8265, 0.2416], ["H", 0.1826, 0.1503, 0.1869], ["H", 0.3853, 0.031, 0.2153], ["H", 0.5484, 0.1606, 0.2025], ["H", 0.1016, 0.0423, 0.926], ["H", 0.0449, 0.4453, 0.91], ["H", 0.4844, 0.9633, 0.9242], ["H", 0.4345, 0.3897, 0.8858]]}, "definitions": "The barrier for holes is the channel's valence edge less the insulator's, and that for electrons is the insulator's conduction edge less the channel's. By our own rule, the glass's valence edge passes over one filled level for every 20 anions, which in oxides usually puts it 0.2 to 0.7 eV under the highest, and with nitrogen can put it further. Its conduction edge passes over up to as many empty levels that are spread over fewer than ten atoms.", "run_times": ["r²SCAN and HSE06 on the channel in our DFT code, 2 runs (3 to 12 atoms): 8 to 30 s each on 16 vCPUs (AMD EPYC, Intel Xeon).", "melt, quench and vibrations of the glass with PET-MAD, 6 runs (117 atoms): 1,856 to 2,880 s each on 4 vCPUs (AMD EPYC).", "r²SCAN relaxation of the glass in our DFT code, 6 runs (117 atoms): 149 to 402 s each on 16 vCPUs (AMD EPYC).", "levels of the glass in our DFT code, once with HSE06 and twice with dielectric-dependent PBE0, 6 runs (117 atoms): 276 to 575 s each on 16 vCPUs (AMD EPYC).", "melt and quench of the film with PET-MAD, 16 runs (142 atoms): 2,393 to 6,678 s each on 4 vCPUs (AMD EPYC).", "relaxation of the sheet on the film with PET-MAD and D3, 16 runs (178 atoms): 488 to 1,239 s each on 4 vCPUs (AMD EPYC).", "r²SCAN+rVV10 relaxation of the stack in our DFT code, 16 runs (178 atoms): 70 to 119 s each on 16 vCPUs (AMD EPYC, Intel Xeon)."]}